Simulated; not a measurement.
{"formula": "Na3UI2Cl6", "space_group": "C2/m", "property": "refractive index and optical absorption", "method": {"name": "r²SCAN+U by independent particles, moved to HSE06's gap, without excitons, local fields, phonons or spin–orbit coupling", "program": "dft", "known_error": "We have no test on magnets, and in our tests on 54 other crystals with direct gaps over 1.2 eV, it missed the refractive index measured below the gap by 3% on average."}, "notes": ["Spin–orbit coupling, which is left out, splits a partly filled f shell, and may change the gap and this spectrum markedly.", "The onsets share the error of HSE06's gap. We have no test on such magnets, and in our tests on four magnetic dioxides of actinides HSE06 missed the measured gap by 0.3 eV on average.", "Coordinates of k are in the reciprocal axes of the conventional cell.", "The remaining notes are on the crystal's structure and ground state.", "The ground state's moments on uranium are the spins alone, without the orbital moments that spin–orbit coupling brings. The real moments on uranium, and their order, may be quite different, or they may vanish.", "The ground state's two gaps alone don't show whether spin–orbit coupling has inverted the bands.", "In our tests on UO₂, CeO₂ and CeF₃, the gap in r²SCAN+U was about 1 to 3 eV too narrow (against the measured gaps in Chen and Kaltsoyannis, J. Phys. Chem. C 126, 11426, 2022; Lukens et al., Chemical Science, 2023; and Itoh et al., Journal of Luminescence, 2009).", "With spin–orbit coupling a gap in r²SCAN+U is usually too narrow, unless the bands are inverted, so it needn't be nearer the real one than the gap without.", "r²SCAN+U can choose the wrong magnetic order, or give one to a crystal that really has none."], "caution": "The crystal's structure or ground state is in some doubt; see the notes after the results.", "values": {"refractive_index_at_long_wavelengths": 1.92, "electronic_permittivity": 3.69, "refractive_index_at_589_nm": 1.93, "refractive_index_at_589_nm_by_polarisation": {"at 43° from a": 1.24, "along b": 2.07, "at 41° from c": 2.33}, "birefringence_at_long_wavelengths": 0.152, "birefringence_at_589_nm": 1.093, "abbe_number": null, "onset_of_direct_absorption_at_1_per_μm_eV": 1.75, "onset_above_band_gap_eV": 0.05, "onset_of_direct_absorption_at_10_per_μm_eV": 1.76, "direct_absorption_at_589_nm_per_μm": 6.6, "efficiency_of_an_ideal_solar_cell_0.5_μm_thick_by_direct_absorption_percent": 26.4}, "structure": {"cell": {"a": 15.099, "b": 8.409, "c": 6.08, "beta": 88.89}, "sites": [["Na", "2a", 0, 0, 0], ["Na", "4f", 0.25, 0.25, 0.5], ["U", "2d", 0, 0.5, 0.5], ["I", "4i", 0.1806, 0, 0.1942], ["Cl", "4i", 0.3582, 0, 0.7317], ["Cl", "8j", 0.0688, 0.2843, 0.7365]], "relaxed_in": "r²SCAN+U (U = 1 eV on uranium)", "starting_structure": "a calculated one from the Alexandria database"}, "ground_state": {"method": "r²SCAN+U", "program": "dft", "energy_above_hull_meV_per_atom": 85, "magnetic_order": "ferromagnetic", "kind_of_order_is_decided_in_this_method": false}, "notes_on_the_results": {"notes": ["Every transition is moved up by 0.81 eV, which makes the least direct gap 1.75 eV, as in HSE06. The band gap in HSE06 is 1.71 eV, and without a phonon or the flip of a spin nothing is absorbed between the two.", "The transition across r²SCAN+U's least direct gap, at the zone-boundary point k = (0.5, 0.5, 0), is weak: its Kane energy 2|p|²/m is 0.08 eV, as a mean over polarisations. No transition at that point up to 3.0 eV higher has a mean Kane energy of 1 eV. But absorption is strong just above that gap, so the transition across the least direct gap doesn't describe the edge.", "The polarisations' onsets lie close together: their spread, from where one reaches 1 per μm to where all do, is 0.03 eV.", "Up to 9 eV, the mean ε₂, smoothed by 0.1 eV, has 6 peaks, of which the lowest in energy and the most prominent are 3.0 at 1.8 eV, 1.4 at 4.3 eV, 3.2 at 5.9 eV and 4.9 at 8.1 eV.", "Light of 589 nm lies above the direct gap, so the index there is the real part of a complex one, which we haven't tested and which can change fast with the wavelength. The mean index doesn't rise from 656 nm to 486, where it is 1.73 and 1.37, so it has no Abbe number.", "Sunlight (AM1.5G) offers 22.3 mA/cm² above the band gap of 1.71 eV, of which a film 500 nm thick on a mirror, with no reflection at its front, absorbs 20.4. With only the radiative loss of a perfect absorber with that gap, a film's efficiency would be 26.4%.", "In a magnet one shift for all transitions is crude, and those within an ion's own shell, which colour many such crystals, are missing. With uranium, spin–orbit coupling could lower the edge by anything from almost nothing to about 1.2 eV, and no value from this spectrum is corrected for that. If p, d or f levels of uranium and I form a band edge, spin–orbit coupling mixes them, which can brighten a weak or forbidden transition, though not one that parity forbids. r²SCAN+U misplaces the f levels of uranium, so the transitions from or to them are unreliable.", "The remaining notes are on the crystal's structure and ground state.", "The magnetic order is undecided, since the lowest states are too close to rank with confidence."]}, "run_times": {"this_property": ["HSE06 single point with band energies, 2 runs (12 atoms, 30 k-points, bands at 5 k-points, spin-polarised): 7.3 to 7.8 min each on 16 vCPUs (Intel Xeon).", "PBEsol+U single point, 2 runs (12 atoms, 9 k-points, spin-polarised): 33 to 36 s each on 4 vCPUs (Intel Xeon).", "PBEsol+U search for the lowest filling of the orbitals (12 atoms, 9 k-points, spin-polarised, light settings): 81 s on 4 vCPUs (Intel Xeon).", "r²SCAN+U single point with independent-particle optics, 2 runs (12 atoms, 120 k-points, spin-polarised): 63 s (1 k-point for the optics, 32 empty bands) and 9.8 min (79 empty bands, k·p interpolation between the k-points) on 16 vCPUs (Intel Xeon).", "Together these used 7.1 vCPU-hours."]}}